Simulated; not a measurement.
{"formula": "Zr2O(AsO4)2", "space_group": "C2/m", "property": "Seebeck coefficient against doping and temperature", "of": {"carriers": "electrons"}, "method": {"name": "Boltzmann equation at a constant relaxation time, on HSE06's bands with spin–orbit coupling, as our own script fitted them to its levels and r²SCAN's", "program": "The DFT code and BoltzTraP2 26.3.1", "known_error": "In our only tests with gaps over 1 eV in r²SCAN, on three oxides and TiCoSb, whose gaps reach 2.2 eV, it fell short of all 14 measured coefficients, typically by a third."}, "notes": ["BoltzTraP2 interpolated the bands from 193 k-points that symmetry leaves distinct, and misses further points near the edges by about 2 meV.", "Each mass is that of one parabolic band with as many electrons and the same conductivity or Seebeck coefficient.", "The values without an axis are for grains of all orientations side by side. In so low a symmetry the axes are the conductivity's principal ones, which are found anew at each doping and temperature.", "While one sign of carrier conducts, the coefficient depends on how the relaxation time changes with energy, and not on its length. The second set of values has scattering in proportion to the density of states, which in doped crystals missed measurements by more, nearly always falling short, and sometimes had the wrong sign.", "Doping only moves the Fermi level in the static crystal's bands, which is crude at 10²¹ per cm³. Phonon drag and polarons are left out, and whether the crystal can be so doped or so heated isn't calculated.", "The remaining notes are on the crystal's structure and ground state.", "The gap in r²SCAN is typically 20 to 30% too narrow, by our tests."], "caution": "Some of these results are doubtful; see the notes after them.", "values": {"net_doping_per_cm3": [1e+18, 1e+19, 1e+20, 1e+21], "seebeck_coefficient_microvolt_per_K": {"300 K": [-740, -542, -345, -159], "600 K": [-814, -616, -418, -223], "900 K": [-848, -650, -451, -253]}, "seebeck_coefficient_with_scattering_by_density_of_states_microvolt_per_K": {"300 K": [-694, -496, -300, -126], "600 K": [-783, -584, -387, -196], "900 K": [-827, -629, -430, -235]}, "seebeck_coefficient_by_axis_microvolt_per_K": {"best conducting": {"300 K": [-744, -546, -349, -163], "600 K": [-815, -616, -418, -222], "900 K": [-843, -645, -446, -248]}, "second": {"300 K": [-738, -540, -343, -155], "600 K": [-809, -610, -412, -216], "900 K": [-847, -648, -450, -253]}, "third": {"300 K": [-722, -524, -327, -146], "600 K": [-828, -630, -433, -244], "900 K": [-875, -676, -478, -283]}}, "conductivity_over_relaxation_time_1e18_per_ohm_m_s": {"300 K": [0.0074, 0.074, 0.73, 6.6], "600 K": [0.0058, 0.058, 0.58, 5.5], "900 K": [0.0049, 0.049, 0.49, 4.7]}, "conductivity_over_relaxation_time_by_axis_1e18_per_ohm_m_s": {"best conducting": {"300 K": [0.013, 0.13, 1.3, 12], "600 K": [0.011, 0.11, 1.1, 10], "900 K": [0.0088, 0.088, 0.88, 8.5]}, "second": {"300 K": [0.0066, 0.066, 0.65, 5.9], "600 K": [0.005, 0.05, 0.5, 4.7], "900 K": [0.0041, 0.041, 0.41, 4.0]}, "third": {"300 K": [0.0025, 0.024, 0.24, 2.0], "600 K": [0.0019, 0.019, 0.19, 1.8], "900 K": [0.0018, 0.018, 0.18, 1.7]}}, "fermi_level_above_the_conduction_band_bottom_eV": {"300 K": [-0.16, -0.1, -0.04, 0.03], "600 K": [-0.38, -0.26, -0.14, -0.01], "900 K": [-0.62, -0.44, -0.26, -0.07]}, "conductivity_mass_in_electron_masses": {"300 K": [3.8, 3.8, 3.9, 4.3], "600 K": [4.8, 4.8, 4.8, 5.1], "900 K": [5.7, 5.7, 5.8, 6.0]}, "seebeck_mass_in_electron_masses": {"300 K": [6.8, 6.8, 6.8, 6.6], "600 K": [6.0, 6.0, 6.0, 5.8], "900 K": [5.2, 5.2, 5.2, 5.0]}, "highest_power_factor_over_relaxation_time_1e10_W_per_m_K2_s": {"300 K": 17, "600 K": 27, "900 K": 30}, "doping_at_that_power_factor_per_cm3": {"300 K": 9e+20, "600 K": 1e+21, "900 K": 1e+21}, "seebeck_coefficient_at_that_power_factor_microvolt_per_K": {"300 K": -165, "600 K": -223, "900 K": -253}, "gap_of_these_bands_eV": 6.35}, "structure": {"cell": {"a": 14.041, "b": 6.864, "c": 10.437, "beta": 132.33}, "sites": [["Zr", "4i", 0.0447, 0, 0.3599], ["Zr", "4i", 0.1502, 0, 0.0946], ["As", "4i", 0.25, 0, 0.8375], ["As", "4i", 0.373, 0, 0.5437], ["O", "4i", 0.042, 0, 0.1564], ["O", "4i", 0.1115, 0, 0.6247], ["O", "4i", 0.168, 0, 0.9055], ["O", "4i", 0.2446, 0, 0.5265], ["O", "4i", 0.3221, 0, 0.3444], ["O", "8j", 0.0377, 0.3003, 0.3509], ["O", "8j", 0.1608, 0.3019, 0.0969]], "relaxed_in": "r²SCAN", "starting_structure": "a guess, made by putting other elements into another crystal's structure, and relaxing or resizing it with learned potentials"}, "ground_state": {"method": "r²SCAN", "program": "dft", "energy_above_hull_meV_per_atom": 0, "magnetic_order": "none"}, "notes_on_the_results": {"notes": ["The bands are r²SCAN's, corrected by a fit to HSE06's own levels at 37 k-points. Near the edges the fit misses a point that is left out of it by about 6 meV, on average.", "The bands have a gap of 6.35 eV, against a gap of 5.14 eV in r²SCAN with spin–orbit coupling.", "Within 0.3 eV of their bottom, the conduction bands have minima at a point near k = (0.76, 0.43, −0.36) (2 valleys), at a point near k = (1, 0.42, −0.5) (2 valleys, 0.03 eV higher), at a point near k = (0.81, 0, −0.65) (2 valleys, 0.09 eV higher), at the zone-boundary point k = (1, 0, −0.5) (one valley, 0.13 eV higher) and further off at other points. Here k is in the reciprocal axes of the conventional cell. Valleys with a barrier of under 15 meV between them count as one.", "The highest power factor is sought among the dopings of 10¹⁷ to 10²¹ per cm³ that give the coefficient the carriers' own sign, and leave the Fermi level within 0.5 eV of the gap. At 600 and 900 K it is still rising at one of those limits.", "The remaining notes are on the crystal's structure and ground state.", "Learned potentials relaxed some other structures of this formula and put them higher, and DFT didn't calculate them, so one may still be lower."]}, "run_times": {"this_property": ["r²SCAN+SOC single point with band energies, 7 runs (26 atoms, 36 k-points): from 18 s (bands at 5 k-points) to 1.9 min (bands at 64 k-points) on 16 vCPUs (Intel Xeon), summing to 6.3 min.", "Gaussian-process model of a hybrid's correction to the bands, 3 runs: 2 s each on 4 vCPUs (AMD EPYC), summing to 6 s.", "HSE06+SOC single point with band energies, 5 runs (26 atoms, 16 k-points, bands at 6 k-points, light settings): 2.4 to 3.1 min each on 32 vCPUs (Intel Xeon), summing to 14 min.", "BoltzTraP2, band interpolation and Boltzmann transport (26 atoms, 30 bands, 193 irreducible k-points): 7 s on 4 vCPUs (AMD EPYC).", "BoltzTraP2, band interpolation and search for valleys (26 atoms, 30 bands, 193 irreducible k-points): 3 s on 4 vCPUs (AMD EPYC).", "Together these used 9.0 vCPU-hours."]}}